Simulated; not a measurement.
{"formula": "LaNiPtAl5", "space_group": "Imm2", "property": "Bader charges", "method": {"name": "r²SCAN, with Bader's analysis of the density", "program": "our DFT code", "known_error": "In our tests on over 100 crystals, our DFT code's and VASP's mean charges of an element differed by 0.01 e in the median, and by about 0.3 e at most, in perchlorates, where our DFT code's match a calculation with all the electrons."}, "notes": ["Sites are numbered by element in the order of the structure's list, and are given only where an element's atoms differ by 0.05 e or more.", "A Bader charge is not an oxidation state: in a salt it's usually smaller, and in an alloy it also counts how the atoms share the space.", "Our own script averages the atoms' charges, and gives any maximum of the density on a bond between two like atoms of a non-metal or metalloid to those atoms.", "Electrons between the atoms, as in an electride, count as an atom's unless the density has a maximum there.", "The values leave out spin–orbit coupling."], "structure": {"cell": {"a": 4.076, "b": 7.147, "c": 9.819}, "sites": [["La", "2a", 0, 0, 0], ["Ni", "2b", 0, 0.5, 0.2434], ["Pt", "2b", 0, 0.5, 0.7692], ["Al", "2b", 0, 0.5, 0.0134], ["Al", "4d", 0, 0.1833, 0.6634], ["Al", "4d", 0, 0.1952, 0.3473]], "relaxed_in": "r²SCAN", "starting_structure": "a calculated one from the Open Quantum Materials Database"}, "values": {"mean_charges_e": {"La": 1.5, "Ni": -3.52, "Pt": -4.29, "Al": 1.26}, "charges_of_unlike_sites_e": {"Al1": 1.39, "Al2": 1.2, "Al3": 1.26}, "mean_basin_volumes_Å3": {"La": 22.6, "Ni": 28.8, "Pt": 36.9, "Al": 10.9}}, "ground_state": {"method": "r²SCAN", "program": "our DFT code", "energy_above_hull_meV_per_atom": 11, "magnetic_order": "none"}, "run_times": {"this_property": ["Our DFT code, r²SCAN single point with Bader charges (8 atoms, 640 k-points): 38 s on 4 vCPUs (AMD EPYC)."]}}